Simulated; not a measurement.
{"formula": "Y3Mg3Pd2Pt", "space_group": "P-62m", "property": "plasma frequency and Fermi velocity", "method": {"name": "r²SCAN", "program": "The DFT code and BoltzTraP2 26.3.1", "known_error": "In our tests on 28 metals, its plasma frequencies missed the measured ones by 13% in the median and were mostly too high, most of all in the magnets Fe and FeSn, at 1.7 and 2.6 times the measured."}, "notes": ["BoltzTraP2 interpolated the bands from 252 irreducible k-points. The sums over the Fermi surface are at 300 K, without spin–orbit coupling. The plasma frequency is Drude's, unscreened. All electrons are taken to have one mean free path λ, which isn't calculated. Correlations that make electrons heavier are left out."], "structure": {"cell": {"a": 7.381, "c": 4.111}, "sites": [["Y", "3f", 0.4078, 0, 0], ["Mg", "3g", 0.7569, 0, 0.5], ["Pd", "2d", "1/3", "2/3", 0.5], ["Pt", "1a", 0, 0, 0]], "relaxed_in": "r²SCAN", "starting_structure": "a calculated one from the Open Quantum Materials Database"}, "values": {"plasma_frequency_eV": 3.31, "rms_fermi_velocity_1e5_m_per_s": 3.37, "resistivity_times_mean_free_path_1e-16_ohm_m2": 17.0, "lowest_plasma_frequency_eV": 2.68, "highest_plasma_frequency_eV": 4.31, "resistivity_times_mean_free_path_along_best_axis_1e-16_ohm_m2": 10.0, "resistivity_times_mean_free_path_along_worst_axis_1e-16_ohm_m2": 26.2}, "ground_state": {"method": "r²SCAN", "program": "dft", "energy_above_hull_meV_per_atom": 5, "magnetic_order": "none"}, "notes_on_the_results": {"notes": ["The plasma frequency is 2.68 eV in the ab plane and 4.31 along c, with a root mean square of 3.31. On their own k-mesh, these sums have 0.80 states per eV and atom at the Fermi level.", "The resistivity times λ is 26.2 × 10⁻¹⁶ Ω m² in the ab plane and 10.0 along c, with a harmonic mean of 17.0."]}, "run_times": {"this_property": ["r²SCAN single point with band energies, 2 runs (9 atoms, 270 k-points): 21 s (bands at 48 k-points) and 33 s (bands at 108 k-points) on 4 vCPUs (AMD EPYC).", "r²SCAN single point with band energies, 3 runs (9 atoms, 270 k-points): from 13 s (bands at 252 k-points) to 25 s (bands at 320 k-points) on 16 vCPUs (AMD EPYC), summing to 63 s.", "BoltzTraP2, band interpolation and Boltzmann transport, 3 runs (9 atoms, 7 bands): from 5 s (48 irreducible k-points) to 9 s (108 irreducible k-points) on 4 vCPUs, summing to 19 s.", "Together these used 22 vCPU-minutes."]}}